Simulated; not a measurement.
{"formula": "MgHf4Se8", "space_group": "C2/m", "property": "band gap", "method": {"name": "HSE06, without phonons or spin–orbit coupling", "program": "dft", "known_error": "In our tests HSE06 closed several narrow gaps, of up to 0.3 eV, and an optical one of 0.75 eV. A zero can also be false where the real crystal has a lower symmetry."}, "notes": ["The calculation keeps the crystal's symmetry, so it could miss a gap that needs orbitals or charges to order, or atoms to pair."], "structure": {"cell": {"a": 12.924, "b": 7.48, "c": 9.118, "beta": 134.52}, "sites": [["Mg", "2a", 0, 0, 0], ["Hf", "4h", 0, 0.2599, 0.5], ["Hf", "4i", 0.2599, 0, 0.513], ["Se", "4i", 0.0334, 0, 0.7365], ["Se", "4i", 0.4572, 0, 0.2479], ["Se", "8j", 0.2107, 0.2483, 0.2515]], "relaxed_in": "r²SCAN", "starting_structure": "a calculated one from the Alexandria database"}, "values": {"band_gap_eV": 0.0}, "ground_state": {"method": "r²SCAN", "program": "dft", "energy_above_hull_meV_per_atom": 6, "band_gap_eV": 0.0, "band_gap_with_spin_orbit_eV": 0.0, "magnetic_order": "none"}, "run_times": {"this_property": ["HSE06 single point with band energies (13 atoms, 45 k-points, bands at 11 k-points): 50 s on 16 vCPUs (AMD EPYC)."]}}